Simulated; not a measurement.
{"material": "I4/mcm Mo₂B(001) on Pm-3m Pd₃Sn(100)", "family": "joints between two conductors", "design": {"substrate": "Pd3Sn", "film": "Mo2B", "fit": 1}, "method": "One abrupt interface between two stoichiometric slabs in vacuum, at 0 K, with the film strained to the substrate. Indices are on the axes of each space group's standard setting. Each crystal was relaxed beforehand in r²SCAN+rVV10 in VASP. The learned potential PET-MAD ranked its faces and endings, and with D3 chose the arrangement, and but for magnetic metals and some other magnets set the film's thinning and inner displacements and each slab's far face, which DFT holds as they are. r²SCAN+rVV10 in our DFT code (PAW, 480 eV, dipole correction) relaxed up to 6 Å on each side of the interface, and the same atoms of each slab alone, for up to three pairs of endings. The values are those of the pair with the highest work of separation less the cost of its two cuts, which is the potential's less what the bare slabs gain in DFT.", "check_against_measurements": {"summary": "The works were compared with published values for 30 pairs. The 6 pairs of solid elements, whose values rest on estimated surface energies, were 0.27 J/m² off (root mean square), but the 24 of a metal on a carbide, nitride or boride, mostly measured as liquid drops and then raised by 28% (the median by which the solid metals' calculated surface energies exceed their liquids' measured surface tensions), were 1.3 J/m² too high on average, and their differences hardly beat predicting none (1.15 against 1.26 J/m²). The work functions of 41 faces, nearly all of elements, were 0.31 eV off, and 0.11 eV too low on average. Works between other compounds, and the distance, are unchecked. About a fifth of the library was added after this comparison: most of its magnets, ordered alloys and semimetals, every crystal of over 24 atoms, and those with Pr, Nd or a noble gas.", "properties": {"work of separation": {"bar": "missed, with an error in a change of 1.18 J/m², against a bar of 0.45 and 1.44 for predicting no change", "least_change_taken_as_resolved": "1.45 J/m²"}, "contact potential": {"bar": "missed, with an error in a change of 0.41 eV, against a bar of 0.30 and 0.82 for predicting no change", "least_change_taken_as_resolved": "0.45 eV"}}}, "warnings": ["Nothing tests how far the two crystals would react in time, or whether this interface could be grown. Other faces, endings or oxygen contents can give very different values."], "substrate": {"formula": "Pd3Sn", "space_group": "Pm-3m", "lattice_lengths_A": [3.993, 3.993, 3.993], "face": "(100)", "cells_in_the_ending": 1, "outer_planes_before_relaxing": "Pd₂, PdSn at 2.0 Å", "on_the_relaxed_bare_face": "each element's outermost atom lies at a depth of 0.0 Å for Pd and 1.9 Å for Sn", "bare_work_function_eV": 5.02}, "film": {"formula": "Mo2B", "space_group": "I4/mcm", "lattice_lengths_A": [5.533, 5.533, 4.753], "face": "(001)", "cells_in_the_ending": 1, "outer_planes_before_relaxing": "Mo₄, B₂ at 1.2 Å, Mo₄ at 2.4 Å", "on_the_relaxed_bare_face": "each element's outermost atom lies at a depth of 0.0 Å for Mo and 0.8 Å for B", "note": "The lattice lengths are the unstrained crystal's, and the bare levels the strained film's.", "bare_work_function_eV": 4.84}, "fit": "1 cell of Mo₂B(001) on 2 of Pd₃Sn(100), with [100] along [011], in 31.9 Å² and 54 atoms; the film is strained by +2.1% and +2.1% in the plane and −1.6% along its normal", "values": {"work_of_separation_J_per_m2": 4.85, "shortest_distance_across_A": 2.63, "contact_potential_eV": -0.18}, "standard_errors": {}, "definitions": {"work_of_separation_J_per_m2": "The energy to part the interface into two relaxed slabs, with the film still strained.", "shortest_distance_across_A": "The shortest distance between an atom of the substrate and one of the film.", "contact_potential_eV": "The film's work function less the substrate's, on the bare faces that join."}, "search": ["the learned potential PET-MAD, with D3's dispersion, relaxed 48 placings of 6 pairs of endings, and has a work of separation of 5.00 J/m² for this one", "Pd₃Sn ends, before relaxing and in one cell of its face, in Pd₂, PdSn at 2.0 Å", "Mo₂B ends, before relaxing and in one cell of its face, in Mo₄, B₂ at 1.2 Å, Mo₄ at 2.4 Å"], "other_endings": ["in the same DFT with Mo₂B ending in B, Mo₄ at 1.2 Å, B₂ at 2.4 Å (the cut goes through a plane of B₂, and leaves it partly filled, with B), which ranks 0.44 J/m² behind: contact potential −0.04 eV and work of separation 4.44 J/m², with a bare work function of 4.98 eV for Mo₂B and B–Pd nearest across (its joined cell's furthest atom, of Pd, moved 0.86 Å)", "in the same DFT with Pd₃Sn ending in PdSn, Pd₂ at 2.0 Å, which ranks 0.80 J/m² behind: contact potential +0.71 eV and work of separation 4.00 J/m², with a bare work function of 4.13 eV for Pd₃Sn and Mo–Sn nearest across (its joined cell's furthest atom, of Mo, moved 0.20 Å)"], "bonding": "shortest distance across 2.63 Å (Mo–Pd, the film's atom first); contacts within 1.17 times their covalent radii and 0.7 Å of both atoms' shortest: Mo–Pd 50.2 per nm² at 2.63–3.29 Å", "structure": {"cell_A": [[3.993, 3.993, 0.0], [-3.993, 3.993, 0.0], [0.0, 0.0, 35.84]], "symbols": "Pd Sn Pd Pd Pd Sn Pd Pd Pd Sn Pd Pd Pd Sn Pd Pd Pd Sn Pd Pd Pd Sn Pd Pd B B Mo Mo Mo Mo B B Mo Mo Mo Mo B B Mo Mo Mo Mo B B Mo Mo Mo Mo B B Mo Mo Mo Mo", "substrate_atoms": 24, "positions_from_the_learned_potential_A": [[2.0, 2.0, 6.95], [3.99, 3.99, 6.98], [-0.0, 2.0, 8.91], [-2.0, 3.99, 8.91], [1.99, 2.0, 10.9], [3.99, 3.99, 10.94], [-0.0, 1.99, 12.91], [-1.99, 3.99, 12.89], [-1.97, 5.98, 14.88], [0.01, 0.02, 14.88], [0.0, 1.99, 16.77], [-1.99, 4.0, 17.09], [-2.0, 2.0, 6.95], [-0.0, 3.99, 6.98], [-0.0, 5.99, 8.91], [2.0, 3.99, 8.91], [1.99, 5.99, 10.9], [-0.0, 3.99, 10.94], [-0.0, 5.99, 12.89], [1.99, 3.99, 12.9], [1.97, 6.0, 14.88], [-0.01, 3.98, 14.88], [0.0, 6.0, 16.78], [1.99, 3.99, 16.98], [-2.0, 4.0, 28.89], [2.0, 4.0, 28.83], [0.0, 7.36, 28.22], [-0.0, 4.63, 28.22], [-1.36, 2.01, 28.22], [1.36, 2.0, 28.22], [2.0, 4.0, 26.98], [-1.99, 4.0, 27.09], [-0.04, 3.36, 25.92], [0.04, 0.65, 25.92], [-1.36, 5.96, 25.93], [1.36, 6.04, 25.93], [-1.99, 4.0, 24.59], [2.0, 4.0, 24.95], [-0.05, 7.35, 23.59], [0.06, 4.65, 23.59], [-1.35, 1.95, 23.59], [1.35, 2.06, 23.59], [2.0, 4.0, 22.23], [-1.99, 4.0, 22.58], [-0.05, 3.35, 21.25], [0.05, 0.66, 21.25], [-1.34, 5.94, 21.25], [1.34, 6.05, 21.25], [-2.0, 4.0, 19.95], [2.0, 4.0, 20.28], [-0.08, 7.5, 18.96], [0.09, 4.5, 18.96], [-1.52, 1.92, 18.94], [1.51, 2.09, 18.95]], "relaxed_positions_A": [[2.0, 2.0, 6.95], [3.99, 3.99, 6.98], [-0.0, 2.0, 8.91], [-2.0, 3.99, 8.91], [1.99, 2.0, 10.9], [3.99, 3.99, 10.94], [-0.0, 2.0, 12.93], [-2.0, 3.99, 12.88], [-1.94, 5.97, 14.87], [0.01, 0.02, 14.89], [-0.0, 2.0, 16.76], [-1.99, 3.99, 17.08], [-2.0, 2.0, 6.95], [-0.0, 3.99, 6.98], [-0.0, 5.99, 8.91], [2.0, 3.99, 8.91], [1.99, 5.99, 10.9], [-0.0, 3.99, 10.94], [-0.0, 5.99, 12.87], [1.99, 3.99, 12.9], [1.94, 6.01, 14.87], [-0.01, 3.97, 14.89], [-0.0, 5.99, 16.84], [1.99, 3.99, 16.96], [-2.0, 4.0, 28.89], [2.0, 4.0, 28.84], [0.0, 7.35, 28.23], [-0.0, 4.63, 28.23], [-1.36, 2.0, 28.23], [1.36, 2.0, 28.23], [2.0, 4.0, 26.99], [-2.0, 4.0, 27.1], [-0.04, 3.36, 25.93], [0.04, 0.64, 25.93], [-1.36, 5.95, 25.93], [1.36, 6.03, 25.93], [-2.0, 4.0, 24.59], [2.0, 4.0, 24.95], [-0.06, 7.36, 23.6], [0.06, 4.63, 23.6], [-1.36, 1.94, 23.6], [1.36, 2.06, 23.6], [2.0, 4.0, 22.24], [-2.0, 4.0, 22.62], [-0.06, 3.35, 21.25], [0.06, 0.65, 21.25], [-1.34, 5.93, 21.26], [1.34, 6.06, 21.26], [-2.0, 4.0, 19.96], [2.0, 4.0, 20.29], [-0.08, 7.55, 18.96], [0.08, 4.44, 18.96], [-1.53, 1.92, 18.95], [1.52, 2.08, 18.95]], "largest_force_eV_per_A": 0.038}, "run_times": ["structure search with the learned potential PET-MAD and D3 (54 atoms): 157 s on 16 vCPUs (AMD EPYC).", "r²SCAN+rVV10 relaxation of a slab in our DFT code, 7 runs (24 to 54 atoms): 22 to 118 s each on 16 vCPUs (AMD EPYC).", "r²SCAN+rVV10 single point of a slab in our DFT code, 7 runs (24 to 54 atoms): 14 to 106 s each on 16 vCPUs (AMD EPYC)."]}